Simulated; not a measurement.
{"formula": "BaAg2Br4", "space_group": "I-42d", "property": "band gap", "method": {"name": "HSE06, without phonons or spin–orbit coupling, but for the values that name the coupling", "program": "dft", "known_error": "In our tests on 80 compounds of Cu or Ag, HSE06 missed the measured gap by 0.35 eV on average, and was usually too narrow."}, "notes": ["HSE06's band edges were sought on its k-mesh, at points where the ground state's bands lie at or near their edges, and where its own levels pointed to a narrower gap. So a place that symmetry doesn't fix is usually taken from those bands, and is only rough.", "Coordinates of k are in the reciprocal axes of the conventional cell."], "values": {"band_gap_eV": 3.46, "gap_type": "indirect", "valence_top_at": "near k = (0.07, 0, 0.21)", "conduction_bottom_at": "Γ", "least_direct_gap_eV": 3.51, "least_direct_gap_at": "Γ", "band_gap_with_spin_orbit_eV": 3.44}, "structure": {"cell": {"a": 9.985, "c": 8.582}, "sites": [["Ag", "8d", 0.4099, 0.25, 0.125], ["Ba", "4a", 0, 0, 0], ["Br", "16e", -0.0018, 0.6876, 0.9185]], "relaxed_in": "r²SCAN+rVV10", "starting_structure": "a calculated one from the Alexandria database"}, "ground_state": {"method": "r²SCAN+rVV10", "program": "dft", "energy_above_hull_meV_per_atom": 59, "band_gap_eV": 2.6, "magnetic_order": "none"}, "notes_on_the_results": {"notes": ["At their nearest, the two edges' k-points lie 0.16 Å⁻¹ apart.", "The gap with spin–orbit coupling is HSE06's, less the 0.02 eV that the coupling takes from the gap in r²SCAN on this structure."]}, "run_times": {"this_property": ["HSE06 single point with band energies (14 atoms, 3×3×3 k-mesh, bands at 5 k-points): 46 s on 16 vCPUs (Intel Xeon).", "r²SCAN single point, 2 runs (14 atoms): 14 s (3×3×3 k-mesh) and 19 s (5×5×5 k-mesh) on 4 vCPUs (Intel Xeon).", "r²SCAN single point with band energies (14 atoms, 3×3×3 k-mesh, bands at 38 k-points): 6 s on 16 vCPUs (AMD EPYC).", "r²SCAN single point with band energies, 2 runs (14 atoms, 3×3×3 k-mesh): 29 s (bands at 17 k-points) and 37 s (bands at 15 k-points) on 4 vCPUs (Intel Xeon).", "r²SCAN+SOC single point with band energies (14 atoms, 3×3×3 k-mesh, with a search for the band edges over many further k-points): 84 s on 16 vCPUs (Intel Xeon).", "Together these used 43 vCPU-minutes.", "Of these, the runs added for a study of the band edges with spin–orbit coupling (methods run: r²SCAN, r²SCAN+SOC) used 31 vCPU-minutes.", "A calculation may also rest on runs that weren't added for it."]}}